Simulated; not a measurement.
{"fragment": "OH", "formula": "HO", "face": "D0₂₃-ZrAl₃(110)", "about": "Part of a network of reactions for the thermal atomic layer deposition of ZrAl3 on itself. The slab was cut from the crystal at rev-vdW-DF2's lattice (a = 4.007, c = 17.296 Å), and is 8.6 Å thick, with its lowest 57% of atoms held and Al outermost. In rev-vdW-DF2 it had the lowest surface energy of 26 endings of 5 low-index faces that aren't polar, each in its smallest cell, at chemical potentials midway between those of the film's equilibria with its two neighbouring solids. In rev-vdW-DF2's tests of this slab with Cl, CO and an adatom, a finer k-mesh than the energies' moved an energy of adsorption by up to 0.03 eV (1.9%), a wider cell (where the site was the same) by 0.01 eV (0.7%), and more held layers by 0.05 eV (3.6%), where the percentages are of those energies' mean size. The film is taken to be this form of the crystal, though it may grow in another, or be amorphous.", "method": "Plane-wave PAW DFT. rev-vdW-DF2 made the structures and vibrations, from starts that learned potentials proposed, and r²SCAN+rVV10, optB88-vdW and RPBE are single points on those structures. optB88-vdW is close kin to rev-vdW-DF2, so their agreement shows little, and RPBE has no dispersion, so it binds large fragments too weakly. A star marks what is adsorbed. Each fragment is alone in its cell on a clean face, where a film that grows is crowded and rough. Energies are electronic, with no zero-point energy unless they say so. The slab is Al66Zr18, with its lowest 48 atoms held, in a cell of 1.47 nm² by 22.5 Å, with a dipole correction. Its k-mesh is 2×2 shifted for structures and 3×3 shifted for energies, which are extrapolated from a Gaussian smearing of 0.2 eV. Each energy had a search for lower electronic states. rev-vdW-DF2's also tested for a magnet, and the other methods have spin only where it found one. Free molecules and solids were relaxed in rev-vdW-DF2 too, in cells and meshes of their own, and each method has one cutoff for them and the slab. Atoms count as bonded within 1.22 times the sum of their covalent radii plus 0.1 Å, and hollows of different stacking aren't told apart. Wavenumbers are with the slab held still, so by the reduced mass the stretch of a bond to one of its atoms is too low, by up to about half where that atom is much the lighter.", "search": "The learned potential PET-MAD relaxed 32 starts, which were made by docking it at random sites. It then tried 16 changes to the lowest. Another learned potential relaxed 48 more starts. DFT relaxed 3 of the proposed structures.", "known_errors": ["Against 9 binding energies of H, O and small molecules on Ru, Rh and Ir, derived from measurements, the mean absolute error was 0.33 eV (29% of the mean size) in rev-vdW-DF2, 0.49 (43%) in r²SCAN+rVV10, 0.33 (29%) in optB88-vdW and 0.29 (25%) in RPBE. In rev-vdW-DF2, all of them were too strong. RPBE's error is mostly that of NH₃ and two alkanes, which it binds too weakly or not at all. In rev-vdW-DF2, 7 differences between them of over 0.2 eV (0.61 on average) were 25% off, and 100% had the right sign. So rev-vdW-DF2 missed our pass mark (0.2 eV and 25%, with differences under 50% off and 85% right in sign). Trends between faces are barely tested. No measured case had a halogen, a precursor or a large ligand, or was on Mo or a compound.", "A random 75 early fragments were searched again, about three times as hard and from another seed. In rev-vdW-DF2 that found a state over 0.1 eV lower (3% of a mean formation energy) in 6 of them, by at most 0.8 eV. The larger ones among them had had about 50 to 65 starts on PET-MAD, where later ones have 112."], "formation_energy_eV": {"reaction": "H2O(g) → OH* + 0.5 H2(g)", "rev-vdW-DF2": -1.68, "r²SCAN+rVV10": -1.8, "optB88-vdW": -1.75, "RPBE": -1.32, "range": "0.48 eV, 29% of their mean size (0.12 eV without RPBE)", "signs": "agree"}, "in_rev-vdW-DF2": {"bonded": "O to 2 Al", "bonds_to_the_slab_Å": {"O1–Al(s)": [1.92, 1.92]}, "own_bonds_Å": {"O1–H2": 0.98}, "bader_charge_e": -0.94, "bader_charges_e": {"O1": -1.51, "H2": 0.56}, "work_function_eV": {"clean": 4.21, "with_it": 4.01}, "largest_move_of_a_slab_atom_Å": 0.17, "wavenumbers_cm-1": "150 332 382 485 859 3602", "poses_and_their_eV_above_it_on_the_structures_mesh": [["O to 2 Al", 0.0], ["O to 2 Al and 1 Zr", 0.33], ["O to 2 Al", 0.38]], "structure_Å": "O1 0.00 0.00 1.23; H2 0.55 -0.54 1.82; Al(s) -1.10 -1.01 0.02; Al(s) 0.99 1.12 0.02"}, "run_times": ["a search for a fragment's poses with the learned potential PET-MAD (86 atoms): 85 s on 16 vCPUs (AMD EPYC).", "relaxations with a learned potential, and not DFT (86 atoms): 5 s on one shared H100.", "rev-vdW-DF2 relaxation of a slab, 4 runs (84 to 86 atoms): 34 to 62 s each on 16 vCPUs (AMD EPYC, Intel Xeon).", "rev-vdW-DF2 single point on a slab, with a search for lower electronic states, 3 runs (84 to 86 atoms): 20 to 654 s each on 16 vCPUs (AMD EPYC, Intel Xeon).", "r²SCAN+rVV10 single point on a slab, with a search for lower electronic states, 2 runs (84 to 86 atoms): 74 to 105 s each on 16 vCPUs (AMD EPYC).", "optB88-vdW single point on a slab, with a search for lower electronic states, 2 runs (84 to 86 atoms): 31 to 95 s each on 16 vCPUs (AMD EPYC, Intel Xeon).", "RPBE single point on a slab, with a search for lower electronic states, 2 runs (84 to 86 atoms): 25 to 52 s each on 16 vCPUs (AMD EPYC, Intel Xeon).", "rev-vdW-DF2 force constants of an adsorbate by finite differences in the DFT code (86 atoms): 172 s on 16 vCPUs (AMD EPYC)."]}